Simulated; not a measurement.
{"formula": "Pb3Zr2TiO9", "space_group": "Cm", "property": "Bader charges", "method": {"name": "r²SCAN, with Bader's analysis of the density", "program": "our DFT code", "known_error": "In our tests on over 100 crystals, our DFT code's and VASP's mean charges of an element differed by 0.01 e in the median, and by about 0.3 e at most, in perchlorates, where our DFT code's match a calculation with all the electrons."}, "notes": ["Sites are numbered by element in the order of the structure's list, and are given only where an element's atoms differ by 0.05 e or more.", "A Bader charge is not an oxidation state: in a salt it's usually smaller, and in an alloy it also counts how the atoms share the space.", "Our own script averages the atoms' charges, and gives any maximum of the density on a bond between two like atoms of a non-metal or metalloid to those atoms.", "The values leave out spin–orbit coupling.", "The remaining notes are on the crystal's structure and ground state.", "In a wide-gap oxide of Ti, V, Nb, Ta, Mo or W, the gap in r²SCAN is typically 0 to 15% below the measured edge of absorption, by our tests.", "With spin–orbit coupling a gap in r²SCAN is usually too narrow, so it needn't be nearer the real one than the gap without."], "structure": {"cell": {"a": 5.96, "b": 5.84, "c": 12.179, "beta": 90.65}, "sites": [["Pb", "2a", 0, 0, 0], ["Pb", "2a", 0.0036, 0, 0.3425], ["Pb", "2a", 0.0024, 0, 0.6864], ["Zr", "2a", 0.4472, 0, 0.1843], ["Zr", "2a", 0.4486, 0, 0.5276], ["Ti", "2a", 0.4715, 0, 0.8564], ["O", "2a", 0.3997, 0, 0.0159], ["O", "2a", 0.403, 0, 0.7053], ["O", "2a", 0.4046, 0, 0.3602], ["O", "4b", 0.1586, 0.2517, 0.8633], ["O", "4b", 0.1656, 0.2363, 0.1965], ["O", "4b", 0.1679, 0.2369, 0.5393]], "relaxed_in": "r²SCAN", "starting_structure": "a calculated one from the Materials Project"}, "values": {"mean_charges_e": {"Pb": 1.39, "Zr": 2.66, "Ti": 2.29, "O": -1.31}, "charges_of_unlike_sites_e": {"O1": -1.31, "O2": -1.28, "O3": -1.34, "O4": -1.23, "O5": -1.34, "O6": -1.35}, "mean_basin_volumes_Å3": {"Pb": 21.1, "Zr": 10.0, "Ti": 7.3, "O": 13.5}}, "ground_state": {"method": "r²SCAN", "program": "our DFT code", "energy_above_hull_meV_per_atom": 32, "magnetic_order": "none"}, "run_times": {"this_property": ["Our DFT code, r²SCAN single point with Bader charges (15 atoms, 196 k-points): 10 s on 16 vCPUs (AMD EPYC)."]}}